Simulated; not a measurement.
{"series": "Exchange of hydroxide, oxide or water for HF, to give M(IV) with 3 × fluoride, at a net charge of 0", "what_changes": "the element M", "about": "These values are gathered from the members' own records, and the series may have further members that aren't given here. A pair of members is compared in the methods that have both. The methods disagree on it if two put it in opposite orders, each by more than any stated margin, and it's otherwise too close to tell if one is within that margin. Signs are counted likewise. A percentage is null where the mean size is within the margin. Agreement between methods doesn't show that they're right.", "quantities": [{"quantity": "log₁₀ K of exchange, with 12 outer waters", "methods_and_checks": ["Single points in def2-TZVPD and SMD water, with any CCSD(T) in a local approximation (DLPNO) and near its basis limit, on B3LYP-D4's structures and vibrations of the lowest forms that a learned potential proposed, at 25 °C. Any CCSD(T) has ωB97M-V's outer waters. All methods share their arrangements, which scatter by about 6 kJ/mol a solute, so small differences between members may be chance. We found too few measured constants of this sort to check it. As a rough guide, this is the check of our binding constants. Against 553 binding constants that were measured, or follow from measured constants, ωB97M-V's values with 12 outer waters were 2.5 powers of ten off on average (50% of their mean size), with a mean error of +1.8.", {"for": ["Ti"], "about": "The local approximation can err more for a metal's oxo ions than for other species. On seven such reactions it was within 0.04 eV of canonical CCSD(T) for four, and off by 1.0, 2.2 and 2.3 powers of ten for the rest, the last being for HMnO₄'s pKa with no outer waters, which it puts at −2.0 against the canonical −4.3 (about 50% off)."}], "members": [{"member": "Si", "note": "[SiF₂(OH)₂(H₂O)] + HF ⇌ [SiF₃(OH)(H₂O)₂].", "ωB97M-V": 4.1, "PBE0-D3(BJ)": 1.6, "r²SCAN-D4": 2.3}, {"member": "Ti", "note": "[TiF₂(OH)₂(H₂O)₂] + HF ⇌ [TiF₃(OH)(H₂O)₂] + H₂O.", "ωB97M-V": 3.5, "PBE0-D3(BJ)": 3.3, "r²SCAN-D4": 3.0, "CCSD(T)": 3.2}, {"member": "Ge", "note": "[GeF₂(OH)₂(H₂O)₂] + HF ⇌ [GeF₃(OH)(H₂O)₂] + H₂O.", "ωB97M-V": 5.6, "PBE0-D3(BJ)": 5.8, "r²SCAN-D4": 4.8, "CCSD(T)": 5.3}, {"member": "Zr", "note": "[ZrF₂(OH)₂(H₂O)₂] + HF + H₂O ⇌ [ZrF₃(OH)(H₂O)₄].", "ωB97M-V": 7.0, "PBE0-D3(BJ)": 2.0, "r²SCAN-D4": 4.8, "CCSD(T)": 5.8}, {"member": "Mo", "note": "[MoF₂(OH)₂(H₂O)₂] + HF ⇌ [MoF₃(OH)(H₂O)₂] + H₂O.", "ωB97M-V": 3.5, "PBE0-D3(BJ)": 3.1, "r²SCAN-D4": 2.5}, {"member": "Ru", "note": "[RuF₂(OH)₂(H₂O)₂] + HF ⇌ [RuF₃(OH)(H₂O)₂] + H₂O.", "ωB97M-V": -0.4, "PBE0-D3(BJ)": -1.1, "r²SCAN-D4": -1.4}, {"member": "Sn", "note": "[SnF₂(OH)₂(H₂O)₂] + HF ⇌ [SnF₃(OH)(H₂O)₂] + H₂O.", "ωB97M-V": 3.7, "PBE0-D3(BJ)": 3.4, "r²SCAN-D4": 2.9, "CCSD(T)": 3.4}, {"member": "Te", "note": "[TeF₂(OH)₂(H₂O)] + HF ⇌ [TeF₃(OH)(H₂O)] + H₂O.", "ωB97M-V": -0.4, "PBE0-D3(BJ)": -1.1, "r²SCAN-D4": -0.6}, {"member": "Hf", "note": "[HfF₂(OH)₂(H₂O)₂] + HF ⇌ [HfF₃(OH)(H₂O)₂] + H₂O.", "ωB97M-V": 10.1, "PBE0-D3(BJ)": 9.3, "r²SCAN-D4": 8.7, "CCSD(T)": 10.3}], "agreement": {"margin": 0.5, "all methods": {"on_each_member's_sign": {"agree": 7, "disagree": 0, "too_close_to_tell": 2}, "on_each_pair's_order": {"agree": 24, "disagree": 6, "too_close_to_tell": 6}}, "PBE0-D3(BJ) against ωB97M-V": {"on_each_member's_sign": {"agree": 7, "disagree": 0, "too_close_to_tell": 2}, "on_each_pair's_order": {"agree": 24, "disagree": 6, "too_close_to_tell": 6}, "mean_difference": -1.16, "mean_absolute_difference_as_percent_of_the_mean_size": 28.2, "mean_absolute_difference_in_changes_between_members_as_percent_of_their_mean_size": 42.0}, "r²SCAN-D4 against ωB97M-V": {"on_each_member's_sign": {"agree": 7, "disagree": 0, "too_close_to_tell": 2}, "on_each_pair's_order": {"agree": 28, "disagree": 1, "too_close_to_tell": 7}, "mean_difference": -1.08, "mean_absolute_difference_as_percent_of_the_mean_size": 25.3, "mean_absolute_difference_in_changes_between_members_as_percent_of_their_mean_size": 19.3}, "CCSD(T) against ωB97M-V": {"on_each_member's_sign": {"agree": 5, "disagree": 0}, "on_each_pair's_order": {"agree": 8, "disagree": 0, "too_close_to_tell": 2}, "mean_difference": -0.38, "mean_absolute_difference_as_percent_of_the_mean_size": 7.7, "mean_absolute_difference_in_changes_between_members_as_percent_of_their_mean_size": 17.0}}}, {"quantity": "log₁₀ K of exchange, with no outer waters", "methods_and_checks": ["Single points in def2-TZVPD and SMD water, with any CCSD(T) in a local approximation (DLPNO) and near its basis limit, on B3LYP-D4's structures and vibrations of the lowest forms that a learned potential proposed, at 25 °C. Each species' form was chosen by ωB97M-V, allowing for outer waters, and so needn't be its lowest without them, or in another method. We found too few measured constants of this sort to check it. As a rough guide, this is the check of our binding constants. Against 553 binding constants that were measured, or follow from measured constants, ωB97M-V's values with no outer waters were 9.3 powers of ten off on average (185% of their mean size), with a mean error of +9.3.", {"for": ["Ti"], "about": "The local approximation can err more for a metal's oxo ions than for other species. On seven such reactions it was within 0.04 eV of canonical CCSD(T) for four, and off by 1.0, 2.2 and 2.3 powers of ten for the rest, the last being for HMnO₄'s pKa with no outer waters, which it puts at −2.0 against the canonical −4.3 (about 50% off)."}], "members": [{"member": "Si", "note": "[SiF₂(OH)₂] + HF ⇌ [SiF₃(OH)(H₂O)].", "ωB97M-V": 1.3, "PBE0-D3(BJ)": 0.6, "r²SCAN-D4": 2.0, "LC-ωPBE-D3(BJ)": 0.5, "CCSD(T)": 0.7}, {"member": "Ti", "note": "[TiF₂(OH)₂(H₂O)₂] + HF ⇌ [TiF₃(OH)(H₂O)₂] + H₂O.", "ωB97M-V": 8.7, "PBE0-D3(BJ)": 8.5, "r²SCAN-D4": 9.1, "LC-ωPBE-D3(BJ)": 9.2, "CCSD(T)": 8.4}, {"member": "Ge", "note": "[GeF₂(OH)₂(H₂O)₂] + HF ⇌ [GeF₃(OH)(H₂O)₂] + H₂O.", "ωB97M-V": 6.3, "PBE0-D3(BJ)": 6.2, "r²SCAN-D4": 6.9, "LC-ωPBE-D3(BJ)": 6.5, "CCSD(T)": 6.0}, {"member": "Zr", "note": "[ZrF₂(OH)₂(H₂O)₂] + HF + H₂O ⇌ [ZrF₃(OH)(H₂O)₄].", "ωB97M-V": 5.0, "PBE0-D3(BJ)": 2.5, "r²SCAN-D4": 5.8, "LC-ωPBE-D3(BJ)": 3.0, "CCSD(T)": 3.7}, {"member": "Mo", "note": "[MoF₂(OH)₂(H₂O)₂] + HF ⇌ [MoF₃(OH)(H₂O)₂] + H₂O.", "ωB97M-V": 6.5, "PBE0-D3(BJ)": 6.0, "r²SCAN-D4": 6.6, "LC-ωPBE-D3(BJ)": 7.0}, {"member": "Ru", "note": "[RuF₂(OH)₂(H₂O)₂] + HF ⇌ [RuF₃(OH)(H₂O)₂] + H₂O.", "ωB97M-V": 3.3, "PBE0-D3(BJ)": 2.9, "r²SCAN-D4": 3.4, "LC-ωPBE-D3(BJ)": 3.9}, {"member": "Sn", "note": "[SnF₂(OH)₂(H₂O)₂] + HF ⇌ [SnF₃(OH)(H₂O)₂] + H₂O.", "ωB97M-V": 6.1, "PBE0-D3(BJ)": 5.9, "r²SCAN-D4": 6.5, "LC-ωPBE-D3(BJ)": 6.5, "CCSD(T)": 5.9}, {"member": "Te", "note": "[TeF₂(OH)₂] + HF ⇌ [TeF₃(OH)] + H₂O.", "ωB97M-V": 1.1, "PBE0-D3(BJ)": 0.7, "r²SCAN-D4": 1.4, "LC-ωPBE-D3(BJ)": 1.2, "CCSD(T)": 0.3}, {"member": "Hf", "note": "[HfF₂(OH)₂(H₂O)₂] + HF ⇌ [HfF₃(OH)(H₂O)₂] + H₂O.", "ωB97M-V": 10.0, "PBE0-D3(BJ)": 9.9, "r²SCAN-D4": 10.4, "LC-ωPBE-D3(BJ)": 10.6, "CCSD(T)": 10.2}], "agreement": {"margin": 0.5, "all methods": {"on_each_member's_sign": {"agree": 7, "disagree": 0, "too_close_to_tell": 2}, "on_each_pair's_order": {"agree": 31, "disagree": 2, "too_close_to_tell": 3}}, "PBE0-D3(BJ) against ωB97M-V": {"on_each_member's_sign": {"agree": 9, "disagree": 0}, "on_each_pair's_order": {"agree": 31, "disagree": 0, "too_close_to_tell": 5}, "mean_difference": -0.567, "mean_absolute_difference_as_percent_of_the_mean_size": 10.6, "mean_absolute_difference_in_changes_between_members_as_percent_of_their_mean_size": 18.6}, "r²SCAN-D4 against ωB97M-V": {"on_each_member's_sign": {"agree": 9, "disagree": 0}, "on_each_pair's_order": {"agree": 32, "disagree": 0, "too_close_to_tell": 4}, "mean_difference": 0.422, "mean_absolute_difference_as_percent_of_the_mean_size": 7.9, "mean_absolute_difference_in_changes_between_members_as_percent_of_their_mean_size": 7.9}, "LC-ωPBE-D3(BJ) against ωB97M-V": {"on_each_member's_sign": {"agree": 8, "disagree": 0, "too_close_to_tell": 1}, "on_each_pair's_order": {"agree": 31, "disagree": 1, "too_close_to_tell": 4}, "mean_difference": 0.0111, "mean_absolute_difference_as_percent_of_the_mean_size": 11.8, "mean_absolute_difference_in_changes_between_members_as_percent_of_their_mean_size": 24.0}, "CCSD(T) against ωB97M-V": {"on_each_member's_sign": {"agree": 6, "disagree": 0, "too_close_to_tell": 1}, "on_each_pair's_order": {"agree": 19, "disagree": 0, "too_close_to_tell": 2}, "mean_difference": -0.471, "mean_absolute_difference_as_percent_of_the_mean_size": 9.6, "mean_absolute_difference_in_changes_between_members_as_percent_of_their_mean_size": 14.0}}}, {"quantity": "the product's shortest bond from the centre to that ligand, in Å", "methods_and_checks": ["B3LYP-D4 in C-PCM water, with no outer waters. Each species' form was chosen by ωB97M-V, allowing for outer waters, and so needn't be its lowest without them, or in another method."], "members": [{"member": "Si", "note": "In [SiF₃(OH)(H₂O)].", "B3LYP-D4": 1.609}, {"member": "Ti", "note": "In [TiF₃(OH)(H₂O)₂].", "B3LYP-D4": 1.814}, {"member": "Ge", "note": "In [GeF₃(OH)(H₂O)₂].", "B3LYP-D4": 1.79}, {"member": "Zr", "note": "In [ZrF₃(OH)(H₂O)₄].", "B3LYP-D4": 2.017}, {"member": "Mo", "note": "In [MoF₃(OH)(H₂O)₂].", "B3LYP-D4": 1.929}, {"member": "Ru", "note": "In [RuF₃(OH)(H₂O)₂].", "B3LYP-D4": 1.898}, {"member": "Sn", "note": "In [SnF₃(OH)(H₂O)₂].", "B3LYP-D4": 1.979}, {"member": "Te", "note": "In [TeF₃(OH)].", "B3LYP-D4": 1.935}, {"member": "Hf", "note": "In [HfF₃(OH)(H₂O)₂].", "B3LYP-D4": 1.98}]}]}